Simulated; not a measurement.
{"formula": "K2PtBr6", "space_group": "C2/m", "property": "band gap", "method": {"name": "HSE06, without phonons or spin–orbit coupling, but for the values that name the coupling", "program": "dft", "known_error": "In our tests on nine compounds of Pd, Pt or Ir without moments, none an oxide, fluoride or chloride, HSE06 missed the measured gap by 0.3 eV on average, either way."}, "notes": ["The change that spin–orbit coupling makes to the gap is from HSE06 made self-consistent with it.", "Coordinates of k are in the reciprocal axes of the conventional cell."], "structure": {"cell": {"a": 12.329, "b": 7.224, "c": 7.405, "beta": 126.14}, "sites": [["K", "4i", 0.2489, 0, 0.7436], ["Pt", "2a", 0, 0, 0], ["Br", "4i", 0.2463, 0, 0.2928], ["Br", "8j", 0.0265, 0.2416, 0.7904]], "relaxed_in": "r²SCAN+rVV10", "starting_structure": "a calculated one from the Open Quantum Materials Database"}, "values": {"band_gap_eV": 2.2, "gap_type": "indirect", "valence_top_at": "Γ", "conduction_bottom_at": "zone-boundary point k = (1, 0, 0)", "least_direct_gap_eV": 2.27, "least_direct_gap_at": "zone-boundary point k = (1, 0, 0)", "band_gap_with_spin_orbit_eV": 2.17, "least_direct_gap_with_spin_orbit_eV": 2.28}, "ground_state": {"method": "r²SCAN+rVV10", "program": "dft", "energy_above_hull_meV_per_atom": 0, "band_gap_eV": 1.43, "band_gap_with_spin_orbit_eV": 1.41, "magnetic_order": "none"}, "run_times": {"this_property": ["HSE06 single point with band energies (9 atoms, 60 k-points, bands at 5 k-points): 30 s on 16 vCPUs (Intel Xeon).", "HSE06 single point (9 atoms, 16 k-points): 8 s on 16 vCPUs (Intel Xeon).", "HSE06+SOC single point (9 atoms, 16 k-points): 36 s on 16 vCPUs (Intel Xeon).", "Together these used 20 vCPU-minutes."]}}